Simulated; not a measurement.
{"series": "Splitting the dimer of Ga(OiPr)Z2, in the gas", "what_changes": "the ligand Z", "about": "These values are gathered from the members' own records, and the series may have further members that aren't given here. A pair of members is compared in the methods that have both. The methods disagree on it if two put it in opposite orders, each by more than any stated margin, and it's otherwise too close to tell if one is within that margin. Signs are counted likewise. A percentage is null where the mean size is within the margin. Agreement between methods doesn't show that they're right.", "quantities": [{"quantity": "the reaction's enthalpy at 298 K, in kJ/mol", "methods_and_checks": ["Single points, in Gaussian bases, on PBE0-D3(BJ) structures, with shared vibrational and spin–orbit terms. CCSD(T) is in a triple-zeta basis, with MP2's correction to quadruple zeta. A member may never have been made. The check that follows covers only the members that are marked as within it. On 20 measured enthalpies of splitting dimers (halides of Li, Na, K, Al, Ga, In, Sn and Fe, and Al2Me6), ωB97M-V is off by a mean of 5 kJ/mol (3.1%), and passes the marks that were set beforehand."], "members": [{"member": "GaH2(OiPr) (Z = H)", "note": "The dimer is bridged by 2 OiPr.", "ωB97M-V": 194.6, "PBE0-D3(BJ)": 188.5, "r²SCAN-D4": 195.0, "ωB97M(2)": 194.3, "CCSD(T)": 199.2}, {"member": "GaMe2(OiPr) (Z = Me)", "note": "The dimer is bridged by 2 OiPr.", "ωB97M-V": 195.3, "PBE0-D3(BJ)": 186.6, "r²SCAN-D4": 191.6, "ωB97M(2)": 193.5, "CCSD(T)": 199.0}, {"member": "GaCl2(OiPr) (Z = Cl)", "note": "The dimer is bridged by 2 OiPr.", "ωB97M-V": 241.0, "PBE0-D3(BJ)": 232.2, "r²SCAN-D4": 234.8, "ωB97M(2)": 239.5, "CCSD(T)": 243.8}], "agreement": {"margin": 4.0, "all methods": {"on_each_member's_sign": {"agree": 3, "disagree": 0}, "on_each_pair's_order": {"agree": 2, "disagree": 0, "too_close_to_tell": 1}}, "PBE0-D3(BJ) against ωB97M-V": {"on_each_member's_sign": {"agree": 3, "disagree": 0}, "on_each_pair's_order": {"agree": 2, "disagree": 0, "too_close_to_tell": 1}, "mean_difference": -7.87, "mean_absolute_difference_as_percent_of_the_mean_size": 3.7, "mean_absolute_difference_in_changes_between_members_as_percent_of_their_mean_size": 5.8}, "r²SCAN-D4 against ωB97M-V": {"on_each_member's_sign": {"agree": 3, "disagree": 0}, "on_each_pair's_order": {"agree": 2, "disagree": 0, "too_close_to_tell": 1}, "mean_difference": -3.17, "mean_absolute_difference_as_percent_of_the_mean_size": 1.6, "mean_absolute_difference_in_changes_between_members_as_percent_of_their_mean_size": 14.2}, "ωB97M(2) against ωB97M-V": {"on_each_member's_sign": {"agree": 3, "disagree": 0}, "on_each_pair's_order": {"agree": 2, "disagree": 0, "too_close_to_tell": 1}, "mean_difference": -1.2, "mean_absolute_difference_as_percent_of_the_mean_size": 0.6, "mean_absolute_difference_in_changes_between_members_as_percent_of_their_mean_size": 3.2}, "CCSD(T) against ωB97M-V": {"on_each_member's_sign": {"agree": 3, "disagree": 0}, "on_each_pair's_order": {"agree": 2, "disagree": 0, "too_close_to_tell": 1}, "mean_difference": 3.7, "mean_absolute_difference_as_percent_of_the_mean_size": 1.8, "mean_absolute_difference_in_changes_between_members_as_percent_of_their_mean_size": 3.9}}}]}